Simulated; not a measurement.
{"formula": "NdCuS2", "space_group": "P2_1/c", "property": "point defect", "of": {"defect": "Mn on Cu's site"}, "method": {"name": "r²SCAN supercell at one k-point, searched from several starting structures in PBEsol, corrected for its size, and set against HSE06's band edges", "program": "VASP 6.6.1, with our DFT code for the band edges and the permittivity, and pydefect 0.10.1 for the correction", "known_error": "Twenty-nine levels of Ti to Cu, nearly all in tetrahedral semiconductors, were 0.2 eV from measured ones on average, but both in gaps of over 3.5 eV were 0.8 too high; formation energies were 0.5 eV off for Schottky and Frenkel pairs, nearly all in halides, and a like calculation of neutral oxygen vacancies was 0.8 eV off."}, "notes": ["Charges from +4 to −2 were calculated, in a supercell of 48 atoms whose images lie 9.7 Å apart. There, at one mean-value k-point, away from Γ, VASP relaxed 46 defect structures with PBEsol, and then, with r²SCAN, the best at each charge that the defect held. A relaxation stops, often at its first step in the second functional, once it is predicted to gain under 4 meV more in the first or 8 meV in the second, and that gain is counted. One that runs out of steps may have up to 50 meV left. The size correction (after Kumagai and Oba) uses a static permittivity of 16.0 to 19.3 by axis.", "Aligned by the mean electrostatic potential, HSE06's valence-band top lies 0.58 eV below r²SCAN's, and its conduction-band bottom 0.10 eV above r²SCAN's, whose gap is 1.39 eV with the supercell's settings. The 4f electrons of Nd are held in the core, so any band edge, level or trapping that they would bring is left out. Unless it is said below, a deep level stays put while those edges move, so its depth changes by that edge's shift.", "Where Mn has a partly filled d or f shell, its levels are less sure, since r²SCAN misplaces such a shell.", "The remaining notes are on the crystal's structure and ground state.", "Nd is calculated as trivalent, with its 4f electrons held in the core, so their moment and levels are left out. Its PAW file is pslibrary's, regenerated with an added f projector that was set by agreement with VASP.", "r²SCAN puts Cu's and Ag's filled d levels too high, so such a compound's gap is typically 0.6 to 1.1 eV too narrow, and can close."], "caution": "Some of these results are doubtful; see the notes after them.", "structure": {"cell": {"a": 6.522, "b": 7.19, "c": 6.863, "beta": 97.74}, "sites": [["Nd", "4e", 0.191, 0.0514, 0.3013], ["Cu", "4e", 0.4232, 0.6594, 0.4465], ["S", "4e", 0.0861, 0.7256, 0.4983], ["S", "4e", 0.4128, 0.1154, 0.7239]], "relaxed_in": "r²SCAN", "starting_structure": "a measured one from the Crystallography Open Database"}, "values": {"host_band_gap_eV": 2.07, "stable_charges": [1, 0], "transition_levels": [{"charges": "+1/0", "above_valence_band_eV": 1.78, "below_conduction_band_eV": 0.29}], "formation_energy_with_fermi_level_at_valence_band_top_eV": {"+1": -0.3, "0": 1.48, "-1": 3.83, "-2": 6.22}, "formation_energy_with_fermi_level_in_mid_gap_eV": 0.73, "growth_for_these_energies": {"favours_the_defect": "most", "chemical_potentials_from_elements_at_0_K_eV": {"Mn": -1.3, "Cu": 0.0}, "in_equilibrium_with": ["elemental Cu", "solid Nd₂S₃ from the Materials Project", "solid MnS from the Materials Project"]}, "unpaired_electrons": {"+1": 5, "0": 4}, "capture_of_a_carrier": {"charge_before": 0, "captures": "hole", "zero_phonon_line_eV": 1.78, "relaxation_energy_eV": 0.34, "mean_phonon_energy_meV": 15, "huang_rhys_factor": null, "classical_barrier_to_nonradiative_capture_eV": null, "emission_peak_if_radiative_eV": 1.44, "emission_width_at_300_K_eV": 0.32}}, "ground_state": {"method": "r²SCAN", "program": "our DFT code", "energy_above_hull_meV_per_atom": 0, "magnetic_order_without_4f_moments": "none"}, "notes_on_the_results": {"notes": ["No negative state was found to be stable in the gap (though the crossing (0/−1) lies only 0.29 eV inside the conduction band).", "At a charge of +1, with five unpaired electrons and 93% of the atoms' spin on one Mn, it has 4 S at 2.36 to 2.48 Å and 1 Cu at 2.69 Å, where Cu had 4 S at 2.32 to 2.49 Å and 1 Cu at 2.57 Å. At a charge of 0, with four unpaired electrons and 91% of the atoms' spin on one Mn, it has 4 S at 2.30 to 2.51 Å, where Cu had 4 S at 2.32 to 2.49 Å and 1 Cu at 2.57 Å (of which 1 Cu is now 3.14 Å away and 1 S is now 3.49 Å away), and lies 1.1 Å off the site.", "At a charge of 0 the defect can capture a hole from the valence-band top, which frees 1.78 eV. The atoms then move, by 7.2 amu^½ Å in mass-weighted distance, and give 0.34 eV to phonons, so the emission peaks at 1.44 eV. Of that relaxation, 0.10 eV is the correction for the cell's size, mostly for the ions' polarisation beyond it. The motion and its forces are only those within the cell. By the forces that set off that motion, the phonons' mean energy is 15 meV. That makes the band 0.17 eV wide at half its height in the cold, and 0.32 eV at 300 K. The classical barrier to capture and the Huang–Rhys factor are too sensitive to the small forces that were left on the initial structure to be given. Any error in HSE06's gap passes into these energies. Stiff modes rule the phonons' mean energy, so a Huang–Rhys factor made from it would be a lower bound. This isn't the light of a transition within Mn's own d or f shells, which wasn't calculated. In our tests in GaN, this method's emission peaks were 0.15 to 0.9 eV too low.", "With the Fermi level at the valence-band top, the formation energy is 3.27 eV at a charge of +4 and 1.51 eV at +2. By these runs those charges are never stable, and in a larger cell the defect may not keep them.", "Elemental Mn is taken as antiferromagnetic, body-centred cubic δ-Mn. That came out below α-Mn, the real form at room temperature, in the collinear magnetic orders that we calculated. With the Fermi level less than 0.30 eV above the valence-band top its energy is below zero, so it would form until it had pushed the Fermi level back.", "At a charge of −1 and −2, where it isn't stable, the last carriers may be the band's own, which only so small a cell holds near the defect. Only the nearest neighbours are listed, so longer bonds may be left out.", "The remaining notes are on the crystal's structure and ground state.", "Learned potentials relaxed some other structures of this formula and put them higher, and DFT didn't calculate them, so one may still be lower."]}, "run_times": {"this_property": ["Our DFT code, r²SCAN single point (16 atoms, 36 k-points): 8 s on 4 vCPUs (AMD EPYC 9R45).", "Our DFT code, HSE06 single point with band energies (16 atoms, 54 k-points, bands at 1 k-point): 3.1 min on 16 vCPUs (AMD EPYC).", "Our DFT code, r²SCAN single point with band energies (16 atoms, 60 k-points, bands at 4 k-points): 22 s on 4 vCPUs (AMD EPYC).", "Our DFT code, r²SCAN DFPT Γ-point phonons, permittivity and Born charges with their ground state (16 atoms, 90 k-points, 384-point k-mesh for the field's response in a reduced basis): 13 min on 16 vCPUs (AMD EPYC).", "pydefect, finite-size charge corrections, 49 runs: 2 to 4 s each on 4 vCPUs, summing to 2.2 min.", "Its runs, timed or not, include those on the perfect crystal, and any on an element, but not those behind its hull of competing phases."]}}